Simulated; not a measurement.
{"formula": "C8H9NOS", "space_group": "P-1", "property": "relaxed structure and formation energy", "method": {"name": "r²SCAN+rVV10", "program": "dft", "known_error": "On molecular and organic crystals with hydrogen in our tests, none with a Hubbard U, it put 14 formation energies 0.1 eV per atom below their measured enthalpies, and made volumes 5% too small, on average. Its competing phases and elements may have used any of our builds. Put on one zero, their energies agreed within 0.13 meV per atom in nine of ten, but about one magnetic run in fifty ended in another state."}, "notes": ["The hull is built from a list of measured and predicted phases of these elements, in the same method. Most of those were relaxed by a learned potential and then loosely by DFT, which in a few left the potential's cell as it was.", "The formation energy leaves out zero-point energy, which matters with so much hydrogen, and in our tests those of compounds rich in N–H bonds lay 0.06 to 0.19 eV per atom below their measured enthalpies.", "The cohesive energy is relative to free atoms, and not to free molecules.", "An organic compound can lie far above the hull and still keep, since its bonds change only over high barriers.", "The groups are judged by their atoms' distances, and leave out bonds to metals.", "A label such as C1 counts that element's sites, in the structure's order.", "The formation energy is relative to graphite, H₂ molecules, O₂ molecules, N₂ molecules and orthorhombic S₈.", "Our list of phases has no other structure of this formula, so none was compared.", "In a crystal of molecules, the gap in r²SCAN+rVV10 was typically 35 to 45% narrower than by G₀W₀ in our tests."], "values": {"formation_energy_eV_per_atom": -0.125, "energy_above_hull_meV_per_atom": 189, "cohesive_energy_eV_per_atom": 4.8, "band_gap_eV": 3.66, "gap_is_direct": true, "least_direct_gap_eV": 3.66, "density_g_per_cm3": 1.45, "volume_Å3_per_atom": 9.6, "magnetic_order": "none", "covalent_groups_of_non_metals_per_formula_unit": {"C8H9NOS": 1}, "dimensions_of_bonding": 0, "is_polar": false, "nearest_neighbours_Å": {"H–N": 1.03, "C–H": 1.08, "C–O": 1.33, "C–C": 1.39, "C–S": 1.68}, "neighbours": {"C1, C3, C4, C5 and C6": "1 H at 1.08 to 1.09 Å and 2 C at 1.39 Å (C–C–C 119 to 120°)", "C2": "2 C at 1.39 Å and 1 N at 1.42 Å", "C7": "1 O at 1.33 Å, 1 N at 1.34 Å (O–C–N 113°) and 1 S at 1.68 Å", "C8": "3 H at 1.09 Å and 1 O at 1.44 Å", "H1": "1 N at 1.03 Å, facing 1 S at 2.33 Å (N–H···S 164°)", "H2, H3, H4, H5, H6, H7, H8 and H9": "1 C at 1.08 to 1.09 Å", "O": "2 C at 1.33 and 1.44 Å (118° apart)", "N": "1 H at 1.03 Å and 2 C at 1.34 and 1.42 Å (C–N–C 126°)", "S": "1 C at 1.68 Å"}, "lowest_mixture_of_other_formulas": [{"formula": "C", "share_of_atoms": 0.362}, {"formula": "(NH4)2S", "space_group": "Fm-3m", "share_of_atoms": 0.206, "formation_energy_eV_per_atom": -0.377, "structure_is_from": "OQMD"}, {"formula": "CH4", "space_group": "I-43m", "share_of_atoms": 0.188, "formation_energy_eV_per_atom": -0.258, "structure_is_from": "the Materials Project"}, {"formula": "H2O", "space_group": "R-3", "share_of_atoms": 0.15, "formation_energy_eV_per_atom": -1.067, "structure_is_from": "the Materials Project"}, {"formula": "(NH4)2S5", "space_group": "P2_1/c", "share_of_atoms": 0.094, "formation_energy_eV_per_atom": -0.3, "structure_is_from": "the Materials Project"}], "energy_above_that_mixture_meV_per_atom": 189}, "measured": ["Measured at 223 K: a = 5.826 Å, b = 8.321 Å, c = 9.660 Å, α = 65.22°, β = 76.82° and γ = 84.07° (Lai et al., Acta Crystallographica E, 2003; COD 2202892). The relaxed volume is 7.3% smaller. In the measured cell, the relaxed fractional coordinates put every atom but H within 0.15 Å of its measured place, and every H within 0.31 Å. A measured place of H is often rough, above all where it was found with X-rays, which hardly see H and put it too near the atom that it is bonded to.", "Measured: volume 10.35 Å³/atom (223 K, diffraction)."], "structure": {"cell": {"a": 5.693, "b": 8.12, "c": 9.555, "alpha": 63.28, "beta": 76.71, "gamma": 83.33}, "sites": [["C", "2i", -0.0053, 0.2823, 0.4912], ["C", "2i", 0.0659, 0.2071, 0.228], ["C", "2i", 0.1458, 0.7039, 0.7337], ["C", "2i", 0.1803, 0.6665, 0.6017], ["C", "2i", 0.2047, 0.1923, 0.4524], ["C", "2i", 0.2408, 0.1541, 0.3215], ["C", "2i", 0.2858, 0.207, 0.9742], ["C", "2i", 0.3353, 0.6442, 0.1401], ["H", "2i", 0.0329, 0.9146, 0.903], ["H", "2i", 0.0315, 0.6891, 0.4059], ["H", "2i", 0.2808, 0.664, 0.8074], ["H", "2i", 0.2356, 0.5601, 0.1124], ["H", "2i", 0.2351, 0.77, 0.1321], ["H", "2i", 0.3441, 0.5966, 0.5716], ["H", "2i", 0.341, 0.1509, 0.5252], ["H", "2i", 0.4012, 0.0815, 0.2914], ["H", "2i", 0.3759, 0.5663, 0.2591], ["O", "2i", 0.4453, 0.3104, 0.979], ["N", "2i", 0.0959, 0.1647, 0.0958], ["S", "2i", 0.3116, 0.1423, 0.8275]], "relaxed_in": "r²SCAN+rVV10", "before_relaxation": {"source": "a measured one from the Crystallography Open Database", "space_group": "P-1", "cell": {"a": 5.826, "b": 8.321, "c": 9.66, "alpha": 65.22, "beta": 76.82, "gamma": 84.07}, "sites": [["C", "2i", 0.0104, 0.2823, 0.4843], ["C", "2i", 0.0765, 0.2035, 0.2271], ["C", "2i", 0.1234, 0.7049, 0.7375], ["C", "2i", 0.1556, 0.6663, 0.6078], ["C", "2i", 0.2082, 0.191, 0.4486], ["C", "2i", 0.2424, 0.1505, 0.3199], ["C", "2i", 0.2831, 0.2031, 0.9748], ["C", "2i", 0.3529, 0.6421, 0.1395], ["H", "2i", 0.0064, 0.9054, 0.9024], ["H", "2i", 0.0118, 0.6903, 0.4285], ["H", "2i", 0.2364, 0.669, 0.8006], ["H", "2i", 0.2592, 0.5662, 0.1209], ["H", "2i", 0.2624, 0.7474, 0.1375], ["H", "2i", 0.2917, 0.6047, 0.5826], ["H", "2i", 0.3212, 0.1557, 0.5116], ["H", "2i", 0.3776, 0.0873, 0.2959], ["H", "2i", 0.3949, 0.579, 0.2406], ["O", "2i", 0.4358, 0.3077, 0.9798], ["N", "2i", 0.1042, 0.1579, 0.0968], ["S", "2i", 0.3054, 0.139, 0.8298]]}}, "notes_on_the_results": {"notes": ["DFT reaches this structure both by itself and after a learned potential has taken the relaxation's first steps. No distortion of lower symmetry was looked for, except any that an order of spins or orbitals brings, so the crystal may be unstable against one.", "Its volume ends 7% smaller than in the measured structure from which it began. The calculation leaves out thermal and zero-point expansion.", "The strongest bonds, judged by their lengths, form separate C₈H₉ONS groups, and the shortest contact between those is H–S at 2.33 Å. Between atoms other than H it is N–S at 3.32 Å.", "No moments survive from a start with parallel spins.", "The band gap is direct, at the zone-boundary point k = (0.5, 0.5, 0.5). The conduction bands are as low at a point near k = (0.38, 0.3, 0.42), to within 0.01 eV. Here k is in the reciprocal axes of the conventional cell."]}, "run_times": {"relaxation_and_ground_state": ["The learned potential PET-MAD, first guess at the structure, which DFT may not use (40 atoms): 32 s on 4 vCPUs (AMD EPYC).", "r²SCAN+rVV10 single point, 2 runs (40 atoms, 36 k-points, spin-polarised): 10 to 13 s each on 16 vCPUs (AMD EPYC).", "r²SCAN+rVV10 relaxation, 5 runs (40 atoms): from 9 s (36 k-points, 2 steps) to 28 s (36 k-points, 14 steps) on 16 vCPUs (AMD EPYC), summing to 83 s.", "r²SCAN+rVV10 single point with band energies, 3 runs (40 atoms, 36 k-points): from 8 s (bands at 15 k-points) to 13 s (bands at 114 k-points) on 16 vCPUs (AMD EPYC), summing to 33 s.", "Together these used 39 vCPU-minutes."]}}